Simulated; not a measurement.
{"formula": "RbAgPdCl6", "space_group": "P312", "property": "electric field gradients and quadrupole couplings", "method": {"name": "r²SCAN+rVV10", "program": "dft", "known_error": "In our tests on 74 crystals, 83 quadrupole couplings of various elements lay typically 10% from the measured ones, and within 25% four times in five, though small ones can be far off."}, "notes": ["The gradients are for atoms at rest. Vzz is the tensor's principal value of largest size. A coupling is the size of eQVzz/h, for the isotope's tabulated quadrupole moment Q (Stone, IAEA, INDC(NDS)-0833, 2021).", "The remaining notes are on the crystal's structure and ground state.", "r²SCAN+rVV10 puts Cu's and Ag's filled d levels too high, so such a compound's gap is typically 1 to 2 eV too narrow, and can close."], "values": {"sites": {"Rb": {"Vzz_1e21_V_per_m2": -2.45, "asymmetry": 0.0, "isotope": "87Rb", "quadrupole_coupling_size_MHz": 7.91, "highest_NQR_line_MHz": 3.96}, "Ag": {"Vzz_1e21_V_per_m2": 4.18, "asymmetry": 0.0}, "Pd": {"Vzz_1e21_V_per_m2": null}, "Cl": {"Vzz_1e21_V_per_m2": 26.4, "asymmetry": 0.26, "Vzz_axis": "towards a neighbouring Pd", "isotope": "35Cl", "quadrupole_coupling_size_MHz": 52.1, "highest_NQR_line_MHz": 26.3}}}, "structure": {"cell": {"a": 6.697, "c": 6.797}, "sites": [["Rb", "1a", 0, 0, 0], ["Ag", "1d", "1/3", "2/3", 0.5], ["Pd", "1f", "2/3", "1/3", 0.5], ["Cl", "6l", 0.3907, 0.0418, 0.6985]], "relaxed_in": "r²SCAN+rVV10", "starting_structure": "a calculated one from the Alexandria database"}, "ground_state": {"method": "r²SCAN+rVV10", "program": "dft", "energy_above_hull_meV_per_atom": 90, "magnetic_order": "none"}, "notes_on_the_results": {"notes": ["In 10²¹ V/m², Vzz comes out as +0.5 (asymmetry 0.00) at Pd. That isn't given as a value, since it's what is left of large parts that cancel, on which our codes have disagreed.", "By Löwdin's projections, Cl's p orbital along the axis of Vzz holds 1.53 electrons, and the two across it 1.95 each on average. These counts move charge from anions to cations, so they compare only between sites with like neighbours, and to about 0.03 electron. In our tests such counts followed large changes of a gradient, but not always those of about 10%."]}, "run_times": {"this_property": ["r²SCAN+rVV10 single point with electric field gradients (9 atoms, 150 k-points): 24 s on 4 vCPUs (Intel Xeon).", "r²SCAN+rVV10 single point (9 atoms, 150 k-points): 28 s on 4 vCPUs (Intel Xeon).", "Together these used 3.5 vCPU-minutes."]}}